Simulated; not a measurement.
{"formula": "SrZr(AsO4)2", "space_group": "P-3m1", "property": "Bader charges", "method": {"name": "r²SCAN, with Bader's analysis of the density", "program": "our DFT code", "known_error": "In our tests on over 100 crystals, our DFT code's and VASP's mean charges of an element differed by 0.01 e in the median, and by about 0.3 e at most, in perchlorates, where our DFT code's match a calculation with all the electrons."}, "notes": ["Sites are numbered by element in the order of the structure's list, and are given only where an element's atoms differ by 0.05 e or more.", "A Bader charge is not an oxidation state: in a salt it's usually smaller, and in an alloy it also counts how the atoms share the space.", "Our own script averages the atoms' charges, and gives any maximum of the density on a bond between two like atoms of a non-metal or metalloid to those atoms.", "The remaining notes are on the crystal's structure and ground state.", "The gap in r²SCAN is typically 20 to 30% too narrow, by our tests."], "values": {"mean_charges_e": {"Sr": 1.71, "Zr": 2.79, "As": 2.89, "O": -1.28}, "charges_of_unlike_sites_e": {"O1": -1.24, "O2": -1.3}, "mean_basin_volumes_Å3": {"Sr": 17.8, "Zr": 10.1, "As": 7.5, "O": 16.9}}, "structure": {"cell": {"a": 5.471, "c": 7.047}, "sites": [["Sr", "1a", 0, 0, 0], ["Zr", "1b", 0, 0, 0.5], ["As", "2d", "1/3", "2/3", 0.225], ["O", "2d", "1/3", "2/3", 0.9912], ["O", "6i", 0.1668, 0.8332, 0.3112]], "relaxed_in": "r²SCAN", "starting_structure": "a calculated one from the Alexandria database"}, "ground_state": {"method": "r²SCAN", "program": "our DFT code", "energy_above_hull_meV_per_atom": 46, "magnetic_order": "none"}, "notes_on_the_results": {"notes": ["The basins leave out 3% of the cell, where the density is under 0.001 electrons per bohr³.", "The remaining notes are on the crystal's structure and ground state.", "The crystal's relaxation began in space group P-3 with 12 atoms in the primitive cell, and ended within 0.03 Å of the higher symmetry of space group P-3m1."]}, "run_times": {"this_property": ["Our DFT code, r²SCAN single point with Bader charges (12 atoms, 294 k-points): 19 s on 4 vCPUs (AMD EPYC)."]}}